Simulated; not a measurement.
{"formula": "BSF", "space_group": "P2_1/m", "property": "electric field gradients and quadrupole couplings", "method": {"name": "r²SCAN+rVV10", "program": "dft", "known_error": "In our tests on 74 crystals, 83 quadrupole couplings of various elements lay typically 10% from the measured ones, and within 25% four times in five, though small ones can be far off."}, "notes": ["The gradients are for atoms at rest. Vzz is the tensor's principal value of largest size. A coupling is the size of eQVzz/h, for the isotope's tabulated quadrupole moment Q (Stone, IAEA, INDC(NDS)-0833, 2021).", "The remaining notes are on the crystal's structure and ground state.", "The gap in r²SCAN+rVV10 is typically 20 to 30% too narrow, by our tests."], "values": {"sites": {"B": {"Vzz_1e21_V_per_m2": -0.58, "asymmetry": 0.54, "Vzz_axis": "towards a neighbouring F", "isotope": "11B", "quadrupole_coupling_size_MHz": 0.571, "highest_NQR_line_MHz": 0.299}, "S": {"Vzz_1e21_V_per_m2": -7.0, "asymmetry": 0.7, "isotope": "33S", "quadrupole_coupling_size_MHz": 11.7, "highest_NQR_line_MHz": 6.33}, "F": {"Vzz_1e21_V_per_m2": 14.9, "asymmetry": 0.04}}}, "structure": {"cell": {"a": 4.895, "b": 3.068, "c": 5.971, "beta": 94.47}, "sites": [["B", "2e", 0.0291, 0.25, 0.3297], ["S", "2e", 0.2141, 0.25, 0.6422], ["F", "2e", 0.1891, 0.25, 0.1585]], "relaxed_in": "r²SCAN+rVV10", "starting_structure": "a calculated one from the Alexandria database"}, "ground_state": {"method": "r²SCAN+rVV10", "program": "dft", "energy_above_hull_meV_per_atom": 73, "magnetic_order": "none"}, "notes_on_the_results": {"notes": ["By Löwdin's projections, B's p orbital along the axis of Vzz holds 0.58 electrons, and the two across it 0.70 each on average. These counts move charge from anions to cations, so they compare only between sites with like neighbours, and to about 0.03 electron. In our tests an imbalance of under 0.2 electron followed the gradient poorly.", "The remaining notes are on the crystal's structure and ground state.", "The crystal lies 73 meV per atom above another structure of this formula, one from our own calculations in space group P3m1, whose strongest bonds, judged by their lengths, form layers."]}, "run_times": {"this_property": ["r²SCAN+rVV10 single point with electric field gradients (6 atoms, 420 k-points): 11 s on 4 vCPUs (Intel Xeon).", "r²SCAN+rVV10 single point (6 atoms, 420 k-points): 13 s on 4 vCPUs (Intel Xeon).", "Together these used 96 vCPU-seconds."]}}